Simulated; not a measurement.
{"formula": "BaMnCr2O8", "space_group": "P-3m1", "property": "Bader charges", "method": {"name": "r²SCAN+U (U = 1.7 eV on Mn and 1 eV on Cr), with Bader's analysis of the density", "program": "our DFT code", "known_error": "In our tests on over 100 crystals, our DFT code's and VASP's mean charges of an element differed by 0.01 e in the median, and by about 0.3 e at most, in perchlorates, where our DFT code's match a calculation with all the electrons."}, "notes": ["Sites are numbered by element in the order of the structure's list, and are given only where an element's atoms differ by 0.05 e or more.", "A Bader charge is not an oxidation state: in a salt it's usually smaller, and in an alloy it also counts how the atoms share the space.", "Our own script averages the atoms' charges, and gives any maximum of the density on a bond between two like atoms of a non-metal or metalloid to those atoms.", "The remaining notes are on the crystal's structure and ground state.", "In our tests on oxides of divalent Mn or Ni, the gap in r²SCAN with a U was mostly too narrow, by up to 1.8 eV.", "r²SCAN+U can choose the wrong magnetic order, or give one to a crystal that really has none."], "caution": "The crystal's structure or ground state is in some doubt; see the notes after the results.", "structure": {"cell": {"a": 5.486, "c": 7.303}, "sites": [["Ba", "1a", 0, 0, 0], ["Mn", "1b", 0, 0, 0.5], ["Cr", "2d", "1/3", "2/3", 0.2436], ["O", "2d", "1/3", "2/3", 0.0208], ["O", "6i", 0.1688, 0.8312, 0.3141]], "relaxed_in": "r²SCAN+U (U = 1.7 eV on Mn and 1 eV on Cr)", "starting_structure": "a calculated one from the Alexandria database"}, "values": {"mean_charges_e": {"Ba": 1.7, "Mn": 1.71, "Cr": 2.2, "O": -0.97}, "charges_of_unlike_sites_e": {"O1": -0.91, "O2": -1.0}, "mean_basin_volumes_Å3": {"Ba": 24.1, "Mn": 9.4, "Cr": 7.3, "O": 16.9}}, "ground_state": {"method": "r²SCAN+U", "program": "our DFT code", "energy_above_hull_meV_per_atom": 48, "magnetic_order": "ferromagnetic", "kind_of_order_is_decided_in_this_method": false}, "notes_on_the_results": {"notes": ["The basins leave out 4% of the cell, where the density is under 0.001 electrons per bohr³.", "The remaining notes are on the crystal's structure and ground state.", "The magnetic order is undecided, since the lowest states are too close to rank with confidence.", "The gap depends on the order: in r²SCAN+U and on the same k-points, another state, with opposed spins and no net moment, has a gap that is 0.07 eV wider."]}, "run_times": {"this_property": ["Our DFT code, r²SCAN+U single point with Bader charges (12 atoms, 288 k-points, spin-polarised): 36 s on 4 vCPUs (AMD EPYC)."]}}